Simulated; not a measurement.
{"material": "amorphous SiO₂/largely crystalline HfO₂ with an oxide layer of 75% B and 25% Ba", "family": "dipole layers between amorphous silica and largely crystalline hafnia", "design": {"dopant": "B", "codopant": "Ba", "share": 25}, "added_cations_1e14_per_cm2": {"B": 5.44, "Ba": 1.81}, "method": "Learned potentials made this structure. NEP89 quenched the two films, and PET-MAD relaxed them, and then, with every mass set to 25 u, melted the middle of the stack at 5000 K, held it at 3200 K for 4.5 ps, cooled it to 1400 K in 9 ps and then to 100 K, and relaxed it. r²SCAN at 500 eV (PAW, Γ point, dipole correction) then relaxed it for up to 12 steps, towards 0.12 eV/Å. Atoms tagged 0 stayed where the potentials put them, and those tagged 2 moved as one body. The undoped stacks' and crystalline oxides' values were calculated beforehand in the DFT code, with the same PAW files. A threshold shift is the vacuum step of a blank, which is the same stack with a layer of HfO₂, less this stack's.", "check_against_measurements": "This method missed its check: for six elements, differences between mean shifts were 0.32 V off, where 0.25 was allowed and predicting no change gives 0.44. That supports a large change's direction, and not its size. The other quantities are unchecked. No measured shift was compared for B. No measured shift was compared for Ba.", "limits": "There is no silicon channel, gate metal or fixed charge, and the layer was put at the interface by hand. The potentials have no explicit long-range electrostatics. PET-MAD's energies favour large dipoles more than r²SCAN's do, so it probably exaggerates differences between layers. The slab's free faces can set its gap. The melt's height is fixed by an assumed volume for each oxide, which the added thickness mostly repeats.", "note": "This is one small glass. Its step scatters from glass to glass by 0.6 to 1.2 V, depending on the layer, so only the mean of many is a prediction. A state's shares are as the DFT code divides it among the atoms, and another division would give other shares.", "zero_of_the_shifts": "The blank only adds HfO₂ to HfO₂, which should shift nothing, yet its vacuum step lies 0.26 ± 0.05 V from that of the stack with no layer, for an unknown cause. So the zero of these shifts is unsure by about that much, and those from the blank were mostly more negative than the measured ones.", "threshold_shift_of_all_cells_V": {"mean": -0.662, "standard_error": 0.083, "cells": 128, "mean_from_the_stack_with_no_layer": -0.397}, "r2SCAN": {"vacuum_step_hafnia_less_silica_eV": -0.333, "slab_gap_eV": 4.293, "highest_filled_state_shares": {"Si": 0.0, "O": 0.96, "Hf": 0.04, "B": 0.0, "Ba": 0.0}, "lowest_empty_state_shares": {"Si": 0.03, "O": 0.45, "Hf": 0.5, "B": 0.01, "Ba": 0.01}, "threshold_shift_V": -1.361, "largest_force_left_eV_per_angstrom": 0.117, "dopants": {"B": {"effective_coordination_number": 2.77, "oxygen_bond_angstrom": 1.351, "share_of_its_oxygens_on_Si": 0.41, "share_of_its_oxygens_on_Hf": 0.47}, "Ba": {"effective_coordination_number": 5.42, "oxygen_bond_angstrom": 2.734, "share_of_its_oxygens_on_Si": 0.46, "share_of_its_oxygens_on_Hf": 0.62}}, "Si_O_Si_bridges": 40, "oxygens_on_one_Si": 16, "O_O_bonds": 0}, "structure_from_the_learned_potentials": {"cell_angstrom": [10.5, 10.5, 29.0], "elements": "Si O O O O O Si O O O O O Si Si O Si O O O Si O O O Si O Si Si Si O O Si Si O Si Si Si O O O Si Si O Si O O Si O O O O O Si O Si O O O O Si O Si O Si O O O O O O O O O O O O O O O Hf Hf O O O O O Hf Hf Hf Hf O O O O O O O Hf O Hf Hf O Hf O Hf Hf O O O O O Hf O O O O O O Hf O O O Hf O O Hf Hf O Hf O O Hf O Hf Hf O Hf O O O O O O Hf Hf O B O O O O B O B B Ba O O Ba B O O B O", "tags": "1101111100111111100001001000011101100010000010000010101010100010111001111112221212212121112122112122222122211121121221121211111222122122111222111111111111111111111", "positions_angstrom": [[0.477, 2.827, 11.455], [7.81, 3.359, 11.008], [5.498, 1.942, 7.847], [10.33, 8.523, 16.289], [6.395, 1.528, 11.368], [3.442, 8.05, 9.915], [2.492, 6.83, 9.454], [4.168, 0.895, 15.138], [8.62, 5.064, 6.747], [3.021, 6.167, 8.053], [4.038, 1.584, 9.99], [6.074, 5.297, 10.916], [4.864, 8.437, 10.613], [9.521, 1.589, 13.776], [4.088, 4.807, 12.286], [5.571, 5.288, 15.198], [4.992, 7.402, 11.843], [2.45, 4.68, 5.844], [6.457, 4.384, 8.076], [3.416, 8.642, 6.308], [3.221, 0.674, 7.487], [8.21, 5.602, 9.351], [1.993, 8.897, 7.104], [6.089, 3.212, 7.025], [7.084, 9.032, 13.617], [8.752, 9.887, 7.369], [2.376, 6.126, 6.538], [6.188, 8.374, 7.859], [5.011, 3.895, 6.021], [0.242, 1.825, 12.699], [2.561, 4.72, 11.853], [3.453, 10.304, 16.246], [9.232, 0.253, 6.07], [7.631, 4.961, 10.731], [9.593, 5.321, 12.71], [0.744, 7.982, 7.631], [3.233, 3.182, 7.84], [9.786, 8.64, 7.542], [1.049, 7.559, 9.176], [7.53, 5.58, 7.863], [8.826, 3.444, 6.648], [0.48, 1.343, 7.687], [0.002, 1.269, 6.128], [3.533, 9.895, 5.278], [2.297, 5.763, 10.633], [3.462, 3.5, 6.24], [7.404, 2.807, 6.177], [4.726, 8.61, 7.241], [8.807, 0.345, 8.688], [3.287, 2.171, 5.334], [5.986, 5.87, 13.705], [3.953, 1.818, 8.389], [4.248, 1.452, 12.767], [2.821, 0.724, 5.881], [2.051, 3.247, 11.396], [9.991, 2.781, 5.72], [8.148, 1.961, 12.957], [9.069, 2.975, 8.19], [5.322, 5.862, 12.235], [6.768, 6.92, 7.441], [9.789, 1.638, 8.747], [0.836, 6.633, 6.7], [4.856, 1.031, 11.329], [7.237, 9.408, 7.195], [4.768, 9.922, 11.204], [10.479, 1.948, 10.179], [9.375, 4.716, 14.165], [3.229, 7.18, 5.627], [1.272, 0.677, 5.366], [8.281, 5.812, 11.946], [6.419, 6.003, 16.382], [6.034, 8.414, 9.478], [9.067, 5.636, 16.987], [8.614, 4.943, 19.815], [7.036, 0.955, 16.636], [10.037, 5.353, 23.673], [1.98, 5.359, 23.712], [7.548, 3.611, 21.904], [10.366, 7.061, 17.677], [0.832, 0.104, 23.293], [9.888, 2.272, 15.214], [10.074, 3.603, 21.716], [1.981, 8.853, 23.712], [1.761, 5.198, 13.195], [4.781, 5.365, 23.654], [10.274, 10.353, 19.638], [3.412, 8.858, 22.178], [10.359, 3.934, 19.558], [10.08, 4.278, 15.985], [3.759, 8.765, 15.835], [4.783, 1.864, 23.656], [0.514, 8.483, 19.239], [10.074, 7.105, 21.716], [4.822, 7.11, 21.696], [1.886, 3.196, 19.253], [5.741, 5.047, 19.277], [8.665, 5.361, 22.2], [5.702, 3.679, 15.101], [8.664, 1.861, 22.2], [0.832, 7.106, 23.295], [7.55, 7.113, 21.905], [6.072, 0.113, 23.288], [4.781, 8.862, 23.652], [10.49, 10.451, 16.096], [0.833, 3.605, 23.295], [2.294, 0.105, 21.894], [4.821, 3.608, 21.7], [7.107, 3.442, 17.482], [3.446, 8.847, 20.026], [2.178, 7.349, 17.659], [6.074, 3.612, 23.287], [4.022, 5.74, 15.452], [4.366, 0.17, 17.56], [7.221, 5.363, 23.717], [3.559, 1.741, 19.984], [2.296, 3.608, 21.898], [10.037, 8.861, 23.672], [8.011, 1.808, 18.228], [1.91, 7.488, 13.904], [1.983, 1.854, 23.712], [9.166, 1.791, 19.995], [6.074, 7.113, 23.285], [3.205, 5.507, 20.051], [8.753, 9.371, 11.762], [2.643, 7.024, 15.751], [7.325, 5.362, 18.215], [1.439, 0.845, 19.291], [3.413, 1.858, 22.18], [7.224, 1.864, 23.722], [7.546, 0.114, 21.906], [4.217, 3.862, 19.483], [7.221, 8.864, 23.718], [3.412, 5.36, 22.18], [5.011, 10.408, 19.499], [2.293, 7.108, 21.893], [8.664, 8.864, 22.199], [8.155, 7.51, 18.367], [0.964, 5.721, 16.108], [0.621, 5.763, 19.141], [4.82, 0.111, 21.699], [10.041, 1.855, 23.669], [10.072, 0.101, 21.713], [2.213, 7.273, 19.618], [5.521, 2.275, 16.438], [8.552, 9.156, 20.043], [1.246, 6.474, 13.339], [2.539, 10.492, 13.63], [10.229, 4.235, 11.66], [0.003, 6.695, 12.804], [9.457, 0.274, 17.788], [3.584, 0.752, 13.773], [9.829, 3.194, 17.773], [7.444, 2.292, 11.801], [7.914, 9.205, 12.685], [6.631, 8.756, 16.076], [9.696, 0.025, 14.227], [1.895, 0.159, 16.434], [0.786, 9.425, 12.168], [7.674, 8.523, 19.192], [4.29, 3.15, 17.663], [6.376, 8.968, 19.064], [2.241, 1.901, 19.444], [6.356, 1.33, 19.296]]}, "structure_after_r2SCAN": {"cell_angstrom": [10.5, 10.5, 29.0], "elements": "Si O O O O O Si O O O O O Si Si O Si O O O Si O O O Si O Si Si Si O O Si Si O Si Si Si O O O Si Si O Si O O Si O O O O O Si O Si O O O O Si O Si O Si O O O O O O O O O O O O O O O Hf Hf O O O O O Hf Hf Hf Hf O O O O O O O Hf O Hf Hf O Hf O Hf Hf O O O O O Hf O O O O O O Hf O O O Hf O O Hf Hf O Hf O O Hf O Hf Hf O Hf O O O O O O Hf Hf O B O O O O B O B B Ba O O Ba B O O B O", "tags": "1101111100111111100001001000011101100010000010000010101010100010111001111112221212212121112122112122222122211121121221121211111222122122111222111111111111111111111", "positions_angstrom": [[0.457, 2.919, 11.38], [7.761, 3.408, 10.927], [5.498, 1.942, 7.847], [10.266, 8.567, 16.059], [6.367, 1.561, 11.222], [3.432, 8.125, 9.844], [2.508, 6.872, 9.433], [4.033, 0.971, 14.986], [8.62, 5.064, 6.747], [3.021, 6.167, 8.053], [3.979, 1.58, 9.97], [6.019, 5.356, 10.797], [4.84, 8.48, 10.582], [9.432, 1.65, 13.667], [4.089, 4.808, 12.247], [5.484, 5.329, 15.047], [4.918, 7.422, 11.79], [2.45, 4.68, 5.844], [6.457, 4.384, 8.076], [3.416, 8.642, 6.308], [3.221, 0.674, 7.487], [8.226, 5.632, 9.323], [1.993, 8.897, 7.104], [6.089, 3.212, 7.025], [6.994, 9.158, 13.396], [8.752, 9.887, 7.369], [2.376, 6.126, 6.538], [6.188, 8.374, 7.859], [5.011, 3.895, 6.021], [0.183, 2.033, 12.687], [2.564, 4.754, 11.81], [3.329, 10.364, 16.069], [9.232, 0.253, 6.07], [7.579, 5.004, 10.673], [9.57, 5.359, 12.55], [0.744, 7.982, 7.631], [3.233, 3.182, 7.84], [9.786, 8.64, 7.542], [1.045, 7.568, 9.173], [7.53, 5.58, 7.863], [8.826, 3.444, 6.648], [0.48, 1.343, 7.687], [0.002, 1.269, 6.128], [3.533, 9.895, 5.278], [2.338, 5.823, 10.614], [3.462, 3.5, 6.24], [7.404, 2.807, 6.177], [4.726, 8.61, 7.241], [8.807, 0.345, 8.688], [3.287, 2.171, 5.334], [5.995, 5.916, 13.593], [3.953, 1.818, 8.389], [4.246, 1.563, 12.681], [2.821, 0.724, 5.881], [2.038, 3.299, 11.325], [9.991, 2.781, 5.72], [8.062, 1.992, 12.852], [9.069, 2.975, 8.19], [5.296, 5.89, 12.149], [6.768, 6.92, 7.441], [9.789, 1.638, 8.747], [0.836, 6.633, 6.7], [4.841, 1.058, 11.278], [7.237, 9.408, 7.195], [4.759, 9.951, 11.19], [10.484, 1.933, 10.17], [9.392, 4.66, 13.963], [3.229, 7.18, 5.627], [1.272, 0.677, 5.366], [8.207, 5.854, 11.889], [6.309, 6.053, 16.233], [6.032, 8.434, 9.472], [8.96, 5.685, 16.745], [8.517, 5.01, 19.608], [6.934, 0.991, 16.418], [9.909, 5.403, 23.44], [1.852, 5.408, 23.479], [7.42, 3.66, 21.671], [10.242, 7.124, 17.472], [0.704, 0.153, 23.06], [9.714, 2.25, 15.154], [9.946, 3.652, 21.482], [1.853, 8.902, 23.479], [1.718, 5.26, 13.104], [4.653, 5.414, 23.421], [10.164, 10.398, 19.424], [3.284, 8.907, 21.944], [10.26, 3.988, 19.365], [10.014, 4.324, 15.83], [3.643, 8.84, 15.62], [4.655, 1.914, 23.422], [0.388, 8.532, 19.012], [9.946, 7.154, 21.483], [4.695, 7.159, 21.462], [1.762, 3.238, 19.022], [5.623, 5.091, 19.057], [8.537, 5.41, 21.967], [5.575, 3.723, 14.926], [8.536, 1.91, 21.966], [0.704, 7.155, 23.061], [7.422, 7.162, 21.671], [5.945, 0.162, 23.054], [4.654, 8.912, 23.418], [10.38, 10.5, 15.905], [0.705, 3.654, 23.061], [2.166, 0.154, 21.661], [4.694, 3.658, 21.466], [7.007, 3.494, 17.276], [3.33, 8.905, 19.794], [2.085, 7.411, 17.451], [5.946, 3.661, 23.054], [3.944, 5.827, 15.24], [4.251, 0.23, 17.363], [7.094, 5.412, 23.484], [3.434, 1.782, 19.751], [2.168, 3.658, 21.664], [9.909, 8.911, 23.438], [7.916, 1.855, 18.001], [1.858, 7.587, 13.696], [1.855, 1.904, 23.479], [9.039, 1.839, 19.778], [5.946, 7.162, 23.051], [3.084, 5.554, 19.813], [8.677, 9.433, 11.544], [2.545, 7.078, 15.56], [7.22, 5.408, 18.025], [1.321, 0.886, 19.054], [3.285, 1.907, 21.947], [7.096, 1.914, 23.489], [7.418, 0.164, 21.672], [4.098, 3.912, 19.27], [7.093, 8.913, 23.485], [3.284, 5.409, 21.946], [4.894, 10.461, 19.293], [2.165, 7.157, 21.659], [8.536, 8.913, 21.965], [8.045, 7.57, 18.128], [0.891, 5.765, 15.894], [0.509, 5.816, 18.901], [4.693, 0.16, 21.465], [9.913, 1.904, 23.435], [9.944, 0.151, 21.48], [2.098, 7.324, 19.404], [5.414, 2.322, 16.277], [8.428, 9.208, 19.814], [1.199, 6.544, 13.178], [2.437, 10.65, 13.398], [10.211, 4.346, 11.426], [-0.046, 6.741, 12.647], [9.345, 0.305, 17.582], [3.496, 0.869, 13.625], [9.707, 3.256, 17.598], [7.388, 2.33, 11.695], [7.835, 9.299, 12.47], [6.495, 8.807, 15.859], [9.649, 0.066, 14.001], [1.777, 0.228, 16.248], [0.698, 9.479, 12.022], [7.561, 8.584, 18.952], [4.159, 3.218, 17.447], [6.267, 9.032, 18.814], [2.123, 1.945, 19.204], [6.209, 1.414, 19.04]]}, "run_times": ["melt and quench of 2 cells with the learned potential PET-MAD, 64 runs (163 atoms): 2,264 to 5,945 s each on 4 vCPUs (AMD EPYC, Intel Xeon).", "r²SCAN relaxation, 128 runs (163 atoms): 100 to 1,123 s each on 16 vCPUs (AMD EPYC, Intel Xeon).", "HSE06 single point, 4 runs (163 atoms): 363 to 443 s each on 16 vCPUs (AMD EPYC)."]}